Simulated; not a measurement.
{"formula": "V2IrPt8", "space_group": "C2/m", "property": "plasma frequency and Fermi velocity", "method": {"name": "r²SCAN", "program": "The DFT code and BoltzTraP2 26.3.1", "known_error": "In our tests on 28 metals, its plasma frequencies missed the measured ones by 13% in the median and were mostly too high, most of all in the magnets Fe and FeSn, at 1.7 and 2.6 times the measured."}, "notes": ["BoltzTraP2 interpolated the bands from 7352 irreducible k-points. The sums over the Fermi surface are at 300 K, without spin–orbit coupling. The plasma frequency is Drude's, unscreened. All electrons are taken to have one mean free path λ, which isn't calculated. Correlations that make electrons heavier are left out.", "These are the figures of the magnetic order that is given, and can change much with that order.", "The remaining notes are on the crystal's structure and ground state.", "r²SCAN can give a metal moments that are too large, or that the real one lacks, and can choose the wrong order."], "values": {"plasma_frequency_eV": 3.29, "rms_fermi_velocity_1e5_m_per_s": 2.55, "resistivity_times_mean_free_path_1e-16_ohm_m2": 13.0, "lowest_plasma_frequency_eV": 2.83, "highest_plasma_frequency_eV": 3.7, "resistivity_times_mean_free_path_along_best_axis_1e-16_ohm_m2": 10.8, "resistivity_times_mean_free_path_along_worst_axis_1e-16_ohm_m2": 16.5, "spin_polarisation_of_current_percent": 19}, "structure": {"cell": {"a": 14.023, "b": 3.895, "c": 6.192, "beta": 105.76}, "sites": [["V", "4i", 0.2758, 0, 0.3556], ["Ir", "2a", 0, 0, 0], ["Pt", "4i", 0.0974, 0, 0.4533], ["Pt", "4i", 0.1814, 0, 0.9121], ["Pt", "4i", 0.3552, 0, 0.796], ["Pt", "4i", 0.452, 0, 0.2679]], "relaxed_in": "r²SCAN", "starting_structure": "a calculated one from the Alexandria database"}, "ground_state": {"method": "r²SCAN", "program": "dft", "energy_above_hull_meV_per_atom": 85, "magnetic_order": "ferromagnetic"}, "notes_on_the_results": {"notes": ["The plasma frequency is 3.70 eV along b, 3.28 at 6° from the normal to the ab plane and 2.83 at 6° from a, with a root mean square of 3.29.", "The resistivity times λ is 10.8 × 10⁻¹⁶ Ω m² along b, 12.9 at 6° from the normal to the ab plane and 16.5 at 6° from a, with a harmonic mean of 13.0.", "The mean plasma frequency is 2.54 eV for the majority spin and 2.09 eV for the minority spin, which add in squares. In these sums the two spins have 0.61 and 0.33 states per eV and atom, with root-mean-square velocities of 2.44 and 2.73 × 10⁵ m/s. With one relaxation time, the current's spin polarisation is 19%, in favour of the majority spin."]}, "run_times": {"this_property": ["r²SCAN single point with band energies, 29 runs (11 atoms, 640 k-points, spin-polarised): from 32 s (bands at 490 k-points) to 2.6 min (bands at 491 k-points) on 16 vCPUs, summing to 33 min.", "BoltzTraP2, band interpolation and Boltzmann transport, 4 runs (11 atoms, 15 bands): from 6 s (128 irreducible k-points) to 55 s (2,740 irreducible k-points) on 4 vCPUs, summing to 77 s.", "BoltzTraP2, band interpolation and Boltzmann transport (11 atoms, 17 bands, 7,352 irreducible k-points): 2.3 min on 32 vCPUs (Intel Xeon).", "Together these used 10 vCPU-hours."]}}